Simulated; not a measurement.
{"formula": "Fe3(BO3)F3", "space_group": "P6_3/m", "property": "refractive index and optical absorption", "method": {"name": "r²SCAN+U by independent particles, moved to HSE06's gap, without excitons, local fields, phonons or spin–orbit coupling", "program": "dft", "known_error": "We have no test on magnets, and in our tests on 54 other crystals with direct gaps over 1.2 eV, it missed the refractive index measured below the gap by 3% on average."}, "notes": ["In a magnet one shift for all transitions is crude, and those within an ion's own shell, which colour many such crystals, are missing.", "The onsets share the error of HSE06's gap. In our tests on 44 magnetic insulators of 3d metals, HSE06 missed the measured gap, mostly an edge of absorption, by 0.7 eV on average, and was usually too wide.", "The remaining notes are on the crystal's structure and ground state.", "In our tests on oxides, the gap in r²SCAN with a U missed measured ones by 0.5 eV on average, and was about as often too wide as too narrow.", "r²SCAN+U can choose the wrong magnetic order, or give one to a crystal that really has none."], "caution": "The crystal's structure or ground state is in some doubt; see the notes after the results.", "values": {"refractive_index_at_long_wavelengths": 1.68, "electronic_permittivity": 2.81, "refractive_index_at_589_nm": 1.7, "refractive_index_at_589_nm_by_polarisation": {"across c": 1.71, "along c": 1.67}, "birefringence_at_long_wavelengths": 0.04, "birefringence_at_589_nm": 0.043, "abbe_number": 45, "onset_of_direct_absorption_at_1_per_μm_eV": 4.76, "onset_above_band_gap_eV": 1.13, "onset_of_direct_absorption_at_10_per_μm_eV": 5.45, "direct_absorption_at_589_nm_per_μm": 0, "efficiency_of_an_ideal_solar_cell_0.5_μm_thick_by_direct_absorption_percent": 0.0}, "structure": {"cell": {"a": 8.887, "c": 3.342}, "sites": [["Fe", "6h", 0.3691, 0.0306, 0.25], ["B", "2c", "1/3", "2/3", 0.25], ["O", "6h", 0.1553, 0.6007, 0.25], ["F", "6h", 0.2947, 0.2064, 0.25]], "relaxed_in": "r²SCAN+U (U = 2.5 eV on Fe)", "starting_structure": "a calculated one from the Open Quantum Materials Database"}, "ground_state": {"method": "r²SCAN+U", "program": "dft", "energy_above_hull_meV_per_atom": 0, "magnetic_order": "antiferromagnetic"}, "notes_on_the_results": {"notes": ["Every transition is moved up by 0.64 eV, which makes the least direct gap 3.88 eV, as in HSE06. The band gap in HSE06 is 3.63 eV, and without phonons nothing is absorbed between the two.", "The transition across r²SCAN+U's least direct gap, at Γ, is weak: its Kane energy 2|p|²/m is 0.01 eV, as a mean over polarisations (0.02 across c and 0.00 along c). That is summed over the 2 transitions within about 0.03 eV of the lowest. The first transition at that point whose mean Kane energy is 1 eV or more lies 3.06 eV higher.", "Direct absorption that is under 1 per μm, but can still matter in a thick piece, begins at the least direct gap of 3.88 eV.", "Some polarisation reaches 1 per μm at 4.66 eV, and at 5.13 eV all of them do, a spread of 0.47 eV. By axis, it is first reached at 5.13 eV across c and 4.66 eV along c. In between, the strongest absorption falls back to 0.80 per μm, at 4.72 eV.", "Up to 11 eV, the mean ε₂, smoothed, has peaks of 0.72 at 5.6 eV, 2.7 at 9.8 eV and 2.7 at 10.4 eV.", "The remaining notes are on the crystal's structure and ground state.", "The lowest calculated mixture of competing phases rests on the fitted energy of Fe, with which that metal's compounds are usually off by 0.1 eV for each of its atoms, and seldom by over 0.3. Alloys and other metal-rich compounds of Fe are left out in r²SCAN+U, and one of them might lower the mixture."]}, "run_times": {"this_property": ["HSE06 single point with band energies (20 atoms, 54 k-points, bands at 4 k-points, spin-polarised): 99 s on 16 vCPUs (AMD EPYC).", "r²SCAN+U single point with independent-particle optics, 2 runs (20 atoms, 275 k-points, spin-polarised): 57 s (1 k-point for the optics, 60 empty bands) and 13 min (83 empty bands) on 16 vCPUs (AMD EPYC).", "Together these used 4.1 vCPU-hours."]}}